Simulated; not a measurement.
{"formula": "Cd4Te2SeS", "space_group": "I-42m", "property": "electric field gradients and quadrupole couplings", "method": {"name": "r²SCAN+rVV10", "program": "dft", "known_error": "In our tests on 74 crystals, 83 quadrupole couplings of various elements lay typically 10% from the measured ones, and within 25% four times in five, though small ones can be far off."}, "notes": ["The gradients are for atoms at rest. Vzz is the tensor's principal value of largest size. A coupling is the size of eQVzz/h, for the isotope's tabulated quadrupole moment Q (Stone, IAEA, INDC(NDS)-0833, 2021).", "Spin–orbit coupling is left out, which can move the gradients at and beside Te. In our tests it moved some heavy elements' by next to nothing, and Bi's in Bi₂Se₃ by over half.", "The remaining notes are on the crystal's structure and ground state.", "Without spin–orbit coupling, a narrow gap in r²SCAN+rVV10 of a compound of Sb, Te, Hg or Tl can be too wide as well as too narrow.", "With spin–orbit coupling a gap in r²SCAN+rVV10 is usually too narrow, so it needn't be nearer the real one than the gap without."], "values": {"sites": {"Cd": {"Vzz_1e21_V_per_m2": -1.64, "asymmetry": 0.24}, "Te": {"Vzz_1e21_V_per_m2": 8.42, "asymmetry": 0.0}, "Se": {"Vzz_1e21_V_per_m2": -7.26, "asymmetry": 0.0}, "S": {"Vzz_1e21_V_per_m2": -2.29, "asymmetry": 0.0, "Vzz_axis": "along c", "isotope": "33S", "quadrupole_coupling_size_MHz": 3.84, "highest_NQR_line_MHz": 1.92}}}, "structure": {"cell": {"a": 6.262, "c": 12.422}, "sites": [["Cd", "8i", 0.2426, 0.2426, 0.3871], ["Te", "4d", 0, 0.5, 0.25], ["Se", "2a", 0, 0, 0], ["S", "2b", 0, 0, 0.5]], "relaxed_in": "r²SCAN+rVV10", "starting_structure": "a calculated one from the Alexandria database"}, "ground_state": {"method": "r²SCAN+rVV10", "program": "dft", "energy_above_hull_meV_per_atom": 26, "magnetic_order": "none"}, "notes_on_the_results": {"notes": ["By Löwdin's projections, S's p orbital along the axis of Vzz holds 1.76 electrons, and the two across it 1.73 each on average. These counts move charge from anions to cations, so they compare only between sites with like neighbours, and to about 0.03 electron. In our tests an imbalance of under 0.2 electron followed the gradient poorly."]}, "run_times": {"this_property": ["r²SCAN+rVV10 single point with electric field gradients (8 atoms, 147 k-points): 19 s on 4 vCPUs (AMD EPYC).", "r²SCAN+rVV10 single point (8 atoms, 147 k-points): 23 s on 4 vCPUs (AMD EPYC).", "Together these used 2.8 vCPU-minutes."]}}